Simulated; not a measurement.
{"formula": "Ca2Ti6O11N2", "space_group": "Cm", "property": "Bader charges", "method": {"name": "r²SCAN, with Bader's analysis of the density", "program": "our DFT code", "known_error": "In our tests on over 100 crystals, our DFT code's and VASP's mean charges of an element differed by 0.01 e in the median, and by about 0.3 e at most, in perchlorates, where our DFT code's match a calculation with all the electrons."}, "notes": ["Sites are numbered by element in the order of the structure's list, and are given only where an element's atoms differ by 0.05 e or more.", "A Bader charge is not an oxidation state: in a salt it's usually smaller, and in an alloy it also counts how the atoms share the space.", "Our own script averages the atoms' charges, and gives any maximum of the density on a bond between two like atoms of a non-metal or metalloid to those atoms.", "The remaining notes are on the crystal's structure and ground state.", "The gap in r²SCAN is typically 20 to 30% too narrow, by our tests."], "caution": "The crystal's structure or ground state is in some doubt; see the notes after the results.", "structure": {"cell": {"a": 14.866, "b": 3.724, "c": 9.449, "beta": 99.84}, "sites": [["Ca", "2a", 0, 0, 0], ["Ca", "2a", 0.0845, 0, 0.5439], ["Ti", "2a", 0.3082, 0, 0.0567], ["Ti", "2a", 0.3652, 0, 0.3818], ["Ti", "2a", 0.4203, 0, 0.7233], ["Ti", "2a", 0.6567, 0, 0.8847], ["Ti", "2a", 0.6896, 0, 0.2466], ["Ti", "2a", 0.7723, 0, 0.5852], ["O", "2a", 0.1827, 0, 0.925], ["O", "2a", 0.2325, 0, 0.242], ["O", "2a", 0.28, 0, 0.5523], ["O", "2a", 0.3824, 0, 0.9298], ["O", "2a", 0.4084, 0, 0.2163], ["O", "2a", 0.4658, 0, 0.5273], ["O", "2a", 0.5949, 0, 0.103], ["O", "2a", 0.6438, 0, 0.4112], ["O", "2a", 0.6786, 0, 0.6941], ["O", "2a", 0.7757, 0, 0.0641], ["O", "2a", 0.8292, 0, 0.3935], ["N", "2a", 0.5352, 0, 0.8248], ["N", "2a", 0.8809, 0, 0.714]], "relaxed_in": "r²SCAN", "starting_structure": "a calculated one from the Alexandria database"}, "values": {"mean_charges_e": {"Ca": 1.66, "Ti": 2.25, "O": -1.26, "N": -1.46}, "charges_of_unlike_sites_e": {"Ti1": 2.31, "Ti2": 2.3, "Ti3": 2.13, "Ti4": 2.23, "Ti5": 2.29, "Ti6": 2.23, "O1": -1.27, "O2": -1.3, "O3": -1.29, "O4": -1.22, "O5": -1.16, "O6": -1.29, "O7": -1.25, "O8": -1.27, "O9": -1.26, "O10": -1.29, "O11": -1.28}, "mean_basin_volumes_Å3": {"Ca": 13.5, "Ti": 7.2, "O": 14.2, "N": 14.9}}, "ground_state": {"method": "r²SCAN", "program": "our DFT code", "energy_above_hull_meV_per_atom": 82, "magnetic_order": "none"}, "notes_on_the_results": {"notes": ["The remaining notes are on the crystal's structure and ground state.", "Another structure of this formula, one from the Materials Project in space group Cm too but with its atoms arranged differently, lies 13 meV per atom below the crystal."]}, "run_times": {"this_property": ["Our DFT code, r²SCAN single point with Bader charges (21 atoms, 144 k-points): 9 s on 16 vCPUs (AMD EPYC)."]}}